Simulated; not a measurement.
{"title": "Diffusion of Re through CuAl₂, by Al vacancies", "series": ["Guests in CuAl₂, on the Al site", "Re in intermetallic compounds, on a host atom's site"], "method": "Plane-wave PAW DFT in our DFT code, in a neutral periodic cell of the ideal crystal, of fixed size, at 0 K, with no zero-point energy or spin–orbit coupling. The learned potential PET-MAD-S 1.6 proposed starting structures, and gives none of the values. r²SCAN relaxed them with quicker settings: a 2×2×2 k-mesh, a smearing of 0.2 eV, coarser grids, larger cores for a host's late metals, and plane waves that fade out around 390 eV. r²SCAN's energies are single points at those structures, on a 6×6×5 mesh (interpolated from a coarser one) with that cutoff at 450 eV and a search for lower electronic and magnetic states, and are extrapolated from a smearing of 0.1 eV to none. PBEsol, RPBE and optB86b-vdW gave single points on the coarse mesh, with spin only where r²SCAN has moments and with those structures stretched to each one's own lattice, and take r²SCAN's correction for the mesh.", "search": "The potential found 26 forms and tried 120 paths between them. r²SCAN then made 25 relaxations, screened the saddles that could matter by single points, and made 13 climbing-image elastic bands, from bent starts. No saddle's vibrations were calculated. The search allows one vacancy, within 5.6 Å of the guest, and at most one host atom on a wrong site, so it leaves out clusters of vacancies. This is diffusion through the perfect lattice, while in a real film grain boundaries are often much faster.", "definitions": "The migration barrier is the highest saddle of the lowest path found on which the guest can travel without end, over the defect's lowest form. The pair has to travel as a whole, so the vacancy must also get round the guest, or leave it and come back. A binding energy is positive where the two attract. The activation energies are the highest saddle over the lone guest on its site, with and without the cost of making the vacancy, and hold at low temperature while few guests are paired. But where a vacancy costs less than the binding energy, most guests on these sites are paired in equilibrium, so the one with equilibrium vacancies counts from the pair, and equals the migration barrier. Clusters aren't allowed for. A guest that prefers another sort of site has to pay that difference too. A removed host atom goes to a reservoir at either of two limits. Each is where the host meets that pure element (face-centred cubic Cu; face-centred cubic Al) or, if that comes first, where the other element's vacancies cost nothing. Each method has its own limits, which are named as in r²SCAN. These are outer bounds, which ignore antisites, the host's other compounds and any that the guest would form. A relaxation volume is by how much the defect would swell the crystal at a fixed shape (which the bulk modulus also assumes), and directions are on the conventional cell's three axes.", "known_errors": "Against measurements, the main method's activation energies with equilibrium vacancies, taken at a pure element's chemical potential or midway between the two and not at these records' narrower limits, were 51% off on average (2.25 eV, and at worst 101% too high, for Mo in MoSi₂) for 10 cases in TiC, ZrC, NbC, NiAl, MoSi₂, TiSi₂, CoSi₂ and TiN, and 9 were too high. That misses our mark for the values. The other functionals erred alike. The cell's size and the search's limits explain a part. The rest, which wasn't tested, is probably that real samples are off stoichiometry, and diffuse by clusters of defects or along boundaries. So diffusion in a real film may be many decades faster. The barrier wasn't checked apart from the other terms. In tests, a final mesh 1.6 times as dense moved 9 barriers by 0.01 eV on average (0.4% of their size, and 0.03 eV at most), and 21 vacancies' formation energies by 0.03 eV on average (1.4% of their size, and 0.13 eV at most). Cells of twice the size moved 14 barriers by 0.09 eV on average (3.0% of their size, and 0.39 eV at most), and 12 vacancies' formation energies by 0.07 eV on average (2.3% of their size, and 0.29 eV at most). VASP in our DFT code's place moved 7 barriers by 0.01 eV on average (0.3% of their size, and 0.02 eV at most), and 4 vacancies' formation energies by 0.01 eV on average (0.3% of their size, and 0.02 eV at most). The search can miss a lower path or form. Of 53 routes that a test searched again, twice as hard and with other potentials, 4 ended with a saddle or a resting form over 0.1 eV lower, and 2 with one that much higher, by up to 23% of the barrier. Binding energies are less sure in proportion. The denser mesh moved 7 of them by 0.03 eV on average (9% of their size, and 0.06 eV at most), and the larger cells moved 10 by 0.04 eV (10%, and 0.14 eV at most).", "host": {"name": "CuAl₂", "structure": "the θ phase", "space_group": "I4/mcm (140)", "r²SCAN lattice constants, Å": [6.001, 6.001, 4.801], "r²SCAN bulk modulus, GPa": 114, "supercell": "96 sites, at least 12 Å from their images", "formation energy, eV per atom": {"r²SCAN": -0.16, "PBEsol": -0.17, "RPBE": -0.15, "optB86b-vdW": -0.16}, "r²SCAN mean Bader charges, e": {"Cu": -2.1, "Al": 1.06}, "r²SCAN chemical potentials, in eV from the pure elements'": {"Cu-rich": {"Cu": 0.0, "Al": -0.24}, "Al-rich": {"Cu": -0.48, "Al": 0.0}}}, "values": {"migration barrier, eV": {"r²SCAN": 1.29, "PBEsol": 1.24, "RPBE": 1.14, "optB86b-vdW": 1.16}, "vacancy's formation energy, eV": {"against pure Al": {"r²SCAN": 1.33, "PBEsol": 1.5, "RPBE": 1.3, "optB86b-vdW": 1.4}, "Cu-rich": {"r²SCAN": 1.09, "PBEsol": 1.24, "RPBE": 1.07, "optB86b-vdW": 1.16}, "Al-rich": {"r²SCAN": 1.33, "PBEsol": 1.5, "RPBE": 1.3, "optB86b-vdW": 1.4}}, "activation energy with equilibrium vacancies, eV": {"Cu-rich": {"r²SCAN": 2.27, "PBEsol": 2.32, "RPBE": 2.03, "optB86b-vdW": 2.13}, "Al-rich": {"r²SCAN": 2.51, "PBEsol": 2.58, "RPBE": 2.26, "optB86b-vdW": 2.37}}, "binding energy of the lowest pair, eV": {"r²SCAN": 0.11, "PBEsol": 0.16, "RPBE": 0.18, "optB86b-vdW": 0.18}, "activation energy at a fixed concentration of vacancies, eV": {"r²SCAN": 1.19, "PBEsol": 1.08, "RPBE": 0.96, "optB86b-vdW": 0.97}, "r²SCAN binding energy of a pair 4.88 Å apart, partly with the quicker settings, eV": -0.01, "the path's highest hop that moves the guest": {"in which": "the guest moves 3.42 Å", "its top over the lowest pair, eV": {"r²SCAN": 1.29, "PBEsol": 1.24, "RPBE": 1.14, "optB86b-vdW": 1.16}}, "directions": "That barrier is for travel within the (1 1 0) plane or any equivalent. A vacancy that goes further than 5.6 Å from the guest wasn't tried, and might open more directions at that barrier.", "migration barrier in all three dimensions (an upper bound), eV": {"r²SCAN": 1.46, "PBEsol": 1.42, "RPBE": 1.19, "optB86b-vdW": 1.25}, "agreement": "r²SCAN, PBEsol, RPBE and optB86b-vdW put the migration barrier from 1.14 to 1.29 eV, a spread of 12% of r²SCAN's value."}, "rates": {"about": "Each is log₁₀ of a rate in s⁻¹, as ν exp(−E/kT) with that functional's energy. ν is 1.5 THz, the frequency in a sine-shaped well of the limiting hop's r²SCAN height, length and mass. That leaves out the entropy and the number of equivalent hops, which can add two or more decades, and an error of 0.1 eV is 0.75 decades at 400 °C.", "one pair's passages over the highest saddle": {"100 °C": {"r²SCAN": -5.3, "PBEsol": -4.6, "RPBE": -3.2, "optB86b-vdW": -3.4}, "400 °C": {"r²SCAN": 2.5, "PBEsol": 2.9, "RPBE": 3.7, "optB86b-vdW": 3.5}, "800 °C": {"r²SCAN": 6.1, "PBEsol": 6.3, "RPBE": 6.8, "optB86b-vdW": 6.7}}}, "the lowest form, in r²SCAN": {"form": "The guest is on a site of Al, 0.31 Å from its centre. Empty site: Al (3.5 Å from the guest).", "guest's nearest atoms' distances, Å": {"Al": [2.51, 2.8, 2.81, 2.88, 2.88, 2.88, 2.88, 2.99, 3.02], "Cu": [2.69, 2.69, 2.71, 2.71]}, "guest's Bader charge, e": -1.84, "guest's Bader volume, Å³": 26.0, "guest's moment, μB": 0.0, "relaxation volume, Å³": -8.8, "atoms around the guest (x y z from it, Å)": "Al -1.78 1.78 0.00; Cu -0.79 -2.28 -1.18; Cu -0.79 -2.28 1.18; Cu 2.32 0.76 1.19; Cu 2.32 0.76 -1.19; Al 1.19 -1.22 -2.23; Al 1.20 -1.22 2.23; Al 0.23 1.65 2.34; Al 0.23 1.65 -2.34; Al -1.66 -0.22 -2.34; Al -1.66 -0.22 2.34; Al 1.24 2.72 0.00; Al -2.76 -1.24 0.00; Al 3.07 -1.37 0.00"}, "the highest saddle, in r²SCAN": {"on a hop in which": "the guest moves 3.42 Å", "guest's nearest atoms' distances, Å": {"Cu": [2.51, 2.51, 3.2, 3.2, 3.2, 3.2], "Al": [2.7, 2.7, 2.7, 2.7, 2.91, 2.91]}, "guest's Bader charge, e": -2.1, "guest's Bader volume, Å³": 28.8, "guest's moment, μB": 0.0, "relaxation volume, Å³": -9.9, "atoms around the guest (x y z from it, Å)": "Cu 1.78 1.78 0.00; Cu -1.78 -1.78 0.00; Al 2.40 -0.41 -1.16; Al 0.41 -2.40 -1.16; Al -0.41 2.40 1.16; Al -2.40 0.41 1.16; Al -1.87 1.87 -1.21; Al 1.87 -1.87 1.21; Cu 1.49 1.61 -2.33; Cu 1.61 1.49 2.33; Cu -1.61 -1.49 -2.33; Cu -1.49 -1.61 2.33; Al -0.37 0.37 3.23; Al 0.37 -0.37 -3.23"}, "path": {"about": "Energies here are r²SCAN's with the quicker settings, over form A, which is the lowest with the final ones. These hops can be repeated without end, and each round advances the guest by 2.4 Å along [0 0 1] on average.", "forms": {"A": {"energy, eV": 0.0, "form": "The guest is on a site of Al, 0.31 Å from its centre. Empty site: Al (3.5 Å from the guest)."}, "B": {"energy, eV": -0.02, "form": "The guest is on a site of Al, 0.29 Å from its centre. Empty site: Al (3.1 Å from the guest)."}, "C": {"energy, eV": 0.05, "form": "The guest is on a site of Al, 0.22 Å from its centre. Empty site: Al (3.1 Å from the guest)."}, "D": {"energy, eV": 0.35, "form": "The guest is on a site of Al, 0.38 Å from its centre. Empty site: Al (3.1 Å from the guest)."}}, "hops": [{"from": "B", "to": "C", "in which": "an atom of Al moves 2.2 Å", "top, eV": 0.29}, {"from": "C", "to": "D", "in which": "an atom of Al moves 2.99 Å", "top, eV": 1.03}, {"from": "D", "to": "D", "in which": "the guest moves 3.42 Å", "top, eV": 1.33}, {"from": "D", "to": "C", "in which": "an atom of Al moves 2.99 Å", "top, eV": 1.03}, {"from": "C", "to": "B", "in which": "an atom of Al moves 2.2 Å", "top, eV": 0.29}]}, "run_times": ["r²SCAN relaxation of the perfect supercell, in our DFT code (96 atoms): 31 s on 16 vCPUs (AMD EPYC).", "r²SCAN single points at the full cutoff, on the fine mesh with a search for lower electronic states, and on the coarse mesh, in our DFT code, 2 runs (95 to 96 atoms): 381 to 420 s each on 16 vCPUs (AMD EPYC).", "single points in PBEsol, RPBE, optB86b-vdW, in our DFT code, 2 runs (95 to 96 atoms): 53 to 61 s each on 8 vCPUs (AMD EPYC).", "relaxations of a reference crystal or molecule in each functional, in our DFT code, 8 runs (1 to 6 atoms): 5 to 119 s each on 8 vCPUs (AMD EPYC).", "a search for forms and paths with the learned potential PET-MAD-S 1.6, which only proposes structures (95 atoms): 1,875 s on 8 vCPUs (AMD EPYC).", "a stretch of the search for the lowest path, which is many r²SCAN relaxations and elastic bands, in our DFT code (95 atoms): 243 s on one H100.", "r²SCAN single points at the full cutoff, on the fine mesh with a search for lower electronic states, and on the coarse mesh, in our DFT code, 8 runs (95 to 96 atoms): 30 to 32 s each on one H100.", "single points in PBEsol, RPBE, optB86b-vdW, in our DFT code, 2 runs (95 to 96 atoms): 14 to 32 s each on one H100.", "a search for single sites' forms with the learned potential PET-MAD-S 1.6, which only proposes structures, 2 runs (95 to 96 atoms): 84 to 171 s each on 4 vCPUs (AMD EPYC, Intel Xeon).", "r²SCAN relaxations of one site, in our DFT code, 2 runs (95 to 96 atoms): 47 to 55 s each on 8 vCPUs (AMD EPYC)."]}